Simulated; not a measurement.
{"material": "amorphous Nd₀.₈Ti₀.₂O₁.₆ on Si", "family": "amorphous insulators on silicon, germanium and other cubic channels", "design": {"channel": "Si", "host": "Nd", "guest": "Ti", "share": 0.2, "nitrogen": 0}, "what": "one cell of amorphous Nd₀.₈Ti₀.₂O₁.₆", "formula": "Nd28Ti7O56", "method": "Quenched from the melt with the learned potential PET-MAD, which also gave the vibrations, and relaxed with its cell in r²SCAN (our DFT code). The gap with vibrations is from one snapshot, so its difference from the gap at rest is noisy. A gap is at Γ. It passes over one filled level for every 20 anions, and up to as many empty ones that are spread over fewer than ten atoms. The optical permittivity is from r²SCAN in VASP.", "check_against_measurements": {"summary": "This method failed its check, against internal photoemission from one group on 12 channels and photoemission from seven groups on silicon. Between channels, a change in the insulator's conduction edge over the channel's valence edge was 0.68 eV off (root mean square), where 0.5 was allowed and predicting no change gives 0.70. A change of insulator was 0.69 eV off for electrons, against 0.64, and 0.87 for holes, against 0.92. Without silica, both were about twice as far off as predicting no change. Against internal photoemission, the conduction edges of insulators other than silica lay 0.5 eV too low on silicon, on average, and 0.5 eV too high on germanium. Barriers for holes were 0.7 eV too high on average, and Al₂O₃'s and HfO₂'s on silicon 0.9 to 2.3 eV too high. Nine of the alloy channels weren't compared, SiGe among them. The channel's gap, which the barrier for electrons subtracts, is unchecked, as are the density, the permittivity and the bonds.", "properties": {}}, "known_limit": "Where our DFT code holds a lanthanide's 4f shell in the core, it uses pslibrary's PAW files with an added f projector. That projector was set by agreement with VASP, so a repeat in VASP isn't wholly independent.", "caveats": ["The learned potential treated Nd as La. DFT has Nd with its 4f shell in the core, so the edges leave out any 4f levels.", "By our own rule, a cell is partly crystallised if its cations' strongest Bragg peak is over half a perfect crystal's. Glassy ones have 0.15 to 0.4 of it, and some lie between.", "The hybrid's gaps of these glasses can miss those of real films by about 2 eV either way. Silica's is 9.9 eV against a measured 8.9 (Afanas'ev and Stesmans, 2000)."], "quench_ps": 13.8, "partly_crystallised": false, "density_g_cm3": 6.277, "optical_permittivity_zz": 4.228, "gap_ev": {"r2scan": 3.686, "hse06": 4.651, "dielectric_dependent_pbe0": 5.278, "dielectric_dependent_pbe0_with_vibrations": 5.13}, "cations": {"Nd": {"anions_around": 6.857, "median_bond_angstrom": 2.439}, "Ti": {"anions_around": 4.571, "median_bond_angstrom": 1.854}}, "largest_force_left_ev_angstrom": 0.042, "structure_from_learned_potential": {"lattice_angstrom": [[11.33, 0.0, 0.0], [0.0, 11.33, 0.0], [0.0, 0.0, 11.33]], "sites_fractional": [["Nd", 0.8987, 0.9928, 0.7793], ["O", 0.4403, 0.2751, 0.6352], ["O", 0.3551, 0.7389, 0.6117], ["Nd", 0.5702, 0.4504, 0.0753], ["Ti", 0.4191, 0.3223, 0.7915], ["O", 0.2717, 0.9563, 0.5909], ["Nd", 0.4393, 0.7491, 0.1096], ["O", 0.5518, 0.3341, 0.8802], ["O", 0.6385, 0.8033, 0.076], ["O", 0.5981, 0.5289, 0.7037], ["O", 0.8932, 0.6841, 0.1632], ["Nd", 0.2504, 0.3936, 0.5545], ["O", 0.1137, 0.0235, 0.8575], ["O", 0.7561, 0.0885, 0.1827], ["Ti", 0.1924, 0.9859, 0.2153], ["Nd", 0.0899, 0.7059, 0.2483], ["O", 0.0326, 0.9099, 0.2235], ["Nd", 0.9306, 0.9801, 0.4271], ["Nd", 0.6286, 0.1094, 0.6105], ["O", 0.7389, 0.4735, 0.2265], ["O", 0.5819, 0.2701, 0.1465], ["Nd", 0.5899, 0.4385, 0.5302], ["O", 0.9147, 0.177, 0.4008], ["O", 0.1422, 0.6314, 0.049], ["O", 0.9549, 0.2955, 0.1544], ["O", 0.7564, 0.3963, 0.9921], ["O", 0.0358, 0.4053, 0.4402], ["Nd", 0.152, 0.7796, 0.5957], ["Nd", 0.594, 0.9901, 0.2674], ["Nd", 0.7144, 0.1769, 0.9885], ["Nd", 0.4191, 0.6443, 0.7845], ["Ti", 0.427, 0.9002, 0.6304], ["O", 0.7256, 0.2968, 0.6044], ["O", 0.3628, 0.031, 0.2418], ["Nd", 0.8546, 0.8989, 0.1111], ["O", 0.1705, 0.1139, 0.1197], ["O", 0.1944, 0.6968, 0.7915], ["Nd", 0.7497, 0.2604, 0.2872], ["Nd", 0.3925, 0.175, 0.0799], ["Nd", 0.9067, 0.4889, 0.09], ["O", 0.7524, 0.7807, 0.8236], ["O", 0.2173, 0.5117, 0.2362], ["O", 0.5973, 0.1596, 0.4006], ["Nd", 0.7588, 0.4161, 0.7894], ["O", 0.1266, 0.5675, 0.591], ["O", 0.1414, 0.4041, 0.9861], ["O", 0.5265, 0.7971, 0.2887], ["O", 0.498, 0.9443, 0.4964], ["Nd", 0.7175, 0.6809, 0.2813], ["Nd", 0.9529, 0.2578, 0.6037], ["O", 0.9441, 0.7594, 0.6902], ["O", 0.1543, 0.0498, 0.3576], ["O", 0.3639, 0.3827, 0.1187], ["O", 0.9403, 0.6672, 0.4294], ["O", 0.5501, 0.8056, 0.702], ["O", 0.8905, 0.0612, 0.9816], ["Nd", 0.2208, 0.1146, 0.7136], ["Ti", 0.243, 0.5052, 0.0597], ["Nd", 0.3493, 0.106, 0.4328], ["Nd", 0.4162, 0.6975, 0.4181], ["O", 0.2447, 0.8406, 0.1441], ["O", 0.8927, 0.2472, 0.8144], ["O", 0.8974, 0.4848, 0.6348], ["O", 0.9103, 0.5613, 0.8799], ["O", 0.9676, 0.823, 0.9344], ["O", 0.118, 0.3183, 0.72], ["O", 0.7772, 0.8798, 0.3179], ["O", 0.7786, 0.9583, 0.5818], ["O", 0.7008, 0.0639, 0.8085], ["O", 0.3947, 0.8151, 0.9153], ["Nd", 0.7242, 0.7604, 0.6067], ["Nd", 0.0408, 0.2014, 0.9641], ["Nd", 0.1043, 0.5057, 0.8001], ["Ti", 0.3558, 0.4401, 0.2764], ["O", 0.4698, 0.5614, 0.2323], ["O", 0.6321, 0.6329, 0.4681], ["O", 0.5441, 0.0519, 0.0364], ["O", 0.3758, 0.5729, 0.9887], ["O", 0.3289, 0.4553, 0.7554], ["O", 0.454, 0.0241, 0.7278], ["Nd", 0.0892, 0.2508, 0.3019], ["Nd", 0.1812, 0.8343, 0.9391], ["O", 0.3093, 0.2934, 0.3319], ["Nd", 0.5815, 0.911, 0.8877], ["O", 0.4006, 0.4846, 0.4401], ["Ti", 0.8966, 0.7195, 0.8383], ["Ti", 0.9864, 0.5401, 0.5149], ["O", 0.1947, 0.2089, 0.5241], ["O", 0.3274, 0.2211, 0.8737], ["O", 0.0083, 0.0569, 0.6206], ["O", 0.2143, 0.7477, 0.4027]]}, "structure_after_r2scan": {"lattice_angstrom": [[10.807, 0.176, 0.062], [0.176, 11.204, 0.132], [0.062, 0.132, 11.518]], "sites_fractional": [["Nd", 0.9007, 0.9996, 0.7878], ["O", 0.4381, 0.277, 0.6413], ["O", 0.3612, 0.7327, 0.6041], ["Nd", 0.5666, 0.4472, 0.0784], ["Ti", 0.4142, 0.3223, 0.7973], ["O", 0.2677, 0.9534, 0.5863], ["Nd", 0.4531, 0.7496, 0.1033], ["O", 0.5496, 0.3303, 0.8874], ["O", 0.652, 0.8117, 0.0591], ["O", 0.5978, 0.5262, 0.7153], ["O", 0.9046, 0.6782, 0.1731], ["Nd", 0.2536, 0.3869, 0.555], ["O", 0.1206, 0.0259, 0.8613], ["O", 0.7568, 0.0845, 0.1834], ["Ti", 0.1949, 0.9908, 0.2122], ["Nd", 0.1014, 0.712, 0.239], ["O", 0.0353, 0.9136, 0.2199], ["Nd", 0.9345, 0.9855, 0.4239], ["Nd", 0.6294, 0.1132, 0.6084], ["O", 0.7286, 0.4755, 0.2214], ["O", 0.5767, 0.2629, 0.1472], ["Nd", 0.5856, 0.4429, 0.5454], ["O", 0.9089, 0.1819, 0.403], ["O", 0.1575, 0.6478, 0.0518], ["O", 0.9527, 0.2984, 0.1572], ["O", 0.7575, 0.3884, 0.9932], ["O", 0.0307, 0.4039, 0.4477], ["Nd", 0.1527, 0.7792, 0.5978], ["Nd", 0.5957, 0.9883, 0.2792], ["Nd", 0.7096, 0.1739, 0.9897], ["Nd", 0.4195, 0.6462, 0.7846], ["Ti", 0.4312, 0.8934, 0.6194], ["O", 0.7286, 0.2981, 0.6074], ["O", 0.3698, 0.0357, 0.2428], ["Nd", 0.8513, 0.8996, 0.1126], ["O", 0.1736, 0.1228, 0.1189], ["O", 0.194, 0.6983, 0.7923], ["Nd", 0.7458, 0.2591, 0.2796], ["Nd", 0.3908, 0.1761, 0.0792], ["Nd", 0.9068, 0.4885, 0.0872], ["O", 0.7546, 0.7978, 0.8139], ["O", 0.1882, 0.5012, 0.2335], ["O", 0.5935, 0.1586, 0.4029], ["Nd", 0.7614, 0.4084, 0.7948], ["O", 0.1329, 0.5669, 0.5857], ["O", 0.1304, 0.4181, 0.9809], ["O", 0.5379, 0.79, 0.2799], ["O", 0.5013, 0.9363, 0.484], ["Nd", 0.7332, 0.6765, 0.3], ["Nd", 0.9597, 0.2527, 0.6019], ["O", 0.9507, 0.7445, 0.6913], ["O", 0.1488, 0.0538, 0.3535], ["O", 0.3559, 0.3807, 0.1253], ["O", 0.9037, 0.6636, 0.4489], ["O", 0.5525, 0.8025, 0.7015], ["O", 0.894, 0.0626, 0.9856], ["Nd", 0.2283, 0.1113, 0.7124], ["Ti", 0.2448, 0.5067, 0.0545], ["Nd", 0.3433, 0.1009, 0.4309], ["Nd", 0.4172, 0.696, 0.411], ["O", 0.2578, 0.8475, 0.1403], ["O", 0.899, 0.2377, 0.8101], ["O", 0.9091, 0.4776, 0.6522], ["O", 0.9039, 0.561, 0.8843], ["O", 0.9661, 0.8266, 0.9342], ["O", 0.128, 0.3136, 0.7188], ["O", 0.783, 0.8786, 0.3211], ["O", 0.7781, 0.9586, 0.5756], ["O", 0.6981, 0.0735, 0.8044], ["O", 0.3991, 0.8118, 0.9124], ["Nd", 0.7377, 0.7623, 0.6041], ["Nd", 0.0468, 0.2022, 0.9628], ["Nd", 0.1008, 0.5046, 0.7887], ["Ti", 0.3402, 0.4433, 0.2789], ["O", 0.4435, 0.5707, 0.2251], ["O", 0.6291, 0.6327, 0.4767], ["O", 0.5412, 0.0507, 0.0238], ["O", 0.3907, 0.5646, 0.9837], ["O", 0.3249, 0.4601, 0.7557], ["O", 0.4508, 0.0256, 0.7122], ["Nd", 0.0857, 0.2573, 0.3056], ["Nd", 0.1855, 0.8348, 0.9397], ["O", 0.3026, 0.2955, 0.3438], ["Nd", 0.5795, 0.9168, 0.876], ["O", 0.3977, 0.487, 0.4367], ["Ti", 0.8975, 0.7216, 0.8408], ["Ti", 0.9822, 0.5385, 0.5234], ["O", 0.1866, 0.2033, 0.5267], ["O", 0.3189, 0.219, 0.879], ["O", 0.0108, 0.0489, 0.6235], ["O", 0.2049, 0.7519, 0.4038]]}, "run_times": ["r²SCAN and HSE06 on the channel's crystal in our DFT code (8 atoms): 26 s on 16 vCPUs (Intel Xeon).", "melt, quench and vibrations of the glass with PET-MAD, 6 runs (91 atoms): 1,977 to 2,054 s each on 4 vCPUs (AMD EPYC).", "r²SCAN relaxation of the glass in our DFT code, 6 runs (91 atoms): 174 to 1,170 s each on 16 vCPUs (AMD EPYC, Intel Xeon).", "levels of the glass in our DFT code, once with HSE06 and twice with dielectric-dependent PBE0, 6 runs (91 atoms): 289 to 610 s each on 16 vCPUs (AMD EPYC, Intel Xeon).", "melt and quench of the insulator on the channel with PET-MAD, 10 runs (208 atoms): 510 to 1,373 s each on 16 vCPUs (AMD EPYC, Intel Xeon).", "r²SCAN relaxation of the stack in our DFT code, 10 runs (208 atoms): 212 to 313 s each on 16 vCPUs (AMD EPYC, Intel Xeon)."]}